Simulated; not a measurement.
{"formula": "MgVCo2", "space_group": "P4/mmm", "property": "orbital make-up of the electronic states", "method": {"name": "r²SCAN, with Löwdin's projections of the states", "program": "our DFT code", "known_error": "In our tests on 61 crystals, our DFT code and VASP agreed within 0.05 eV on a centre and 1 point on a share nine times in ten, but another choice of orbitals often changes a share by 10 to 60% of itself, and typically moves a centre by 0.1 eV, or by 0.3 for an early metal's d and 0.7 for a metal's p."}, "notes": ["Our DFT code projects the states on free atoms' orbitals, made orthogonal by Löwdin's method, and our own script averages over energy, so counts and shares are approximate.", "A shell's centre is the mean energy of the middle 80% of its filled states, over all its element's atoms, and its marks are the means around their 10% and 90% points. Its count includes its share of the bonds, so a formally empty shell has one too.", "Energies are from the Fermi level, and states are counted down to −12 eV, or −17 for V 3d. A shell may have gaps between its marks, so its centre is a mean and needn't be a level. Weight in a distant band can pull a mark far out, and the centre too.", "Densities of states are of both spins, and are converged to about 5%, except beside narrow peaks and in dips. Those at the Fermi level are averaged over about 0.1 eV, so beside a steep edge they take in its tail.", "The rest of the states lies in shells that aren't named, such as most elements' outer s, or in no orbital, as between the atoms. Most metals' empty p shells aren't projected on, so their neighbours' counts and shares take in part of that weight.", "The remaining notes are on the crystal's structure and ground state.", "r²SCAN puts the magnetic metals Cr, Fe and Co too low in energy beside many of their compounds, so one that has been made can seem unstable, most of all where that element is among its competing phases.", "r²SCAN can give a metal moments that are too large, or that the real one lacks, and can choose the wrong order."], "values": {"filled_shells": {"V 3d": {"electrons_per_atom": 4.0, "centre_eV": -2.52, "lower_mark_eV": -4.2, "upper_mark_eV": -0.7}, "Co 3d": {"electrons_per_atom": 7.9, "centre_eV": -2.25, "lower_mark_eV": -3.8, "upper_mark_eV": -0.9}}, "states_at_the_fermi_level_per_eV_per_atom": 0.39, "mean_states_per_eV_per_atom_in_ranges_from_the_fermi_level": {"−1.5 to 0 eV": 1.05, "−0.3 to 0 eV": 0.46, "0 to 0.3 eV": 0.38, "0 to 1.5 eV": 0.98}, "shares_at_the_fermi_level_percent": {"Co 3d": 39, "V 3d": 23, "the rest": 38}, "states_at_the_fermi_level_per_eV_per_atom_of_its_element": {"V 3d": 0.35, "Co 3d": 0.3}}, "structure": {"cell": {"a": 2.897, "c": 6.204}, "sites": [["Mg", "1a", 0, 0, 0], ["V", "1b", 0, 0, 0.5], ["Co", "2h", 0.5, 0.5, 0.2896]], "relaxed_in": "r²SCAN", "starting_structure": "a calculated one from the Alexandria database"}, "ground_state": {"method": "r²SCAN", "program": "our DFT code", "energy_above_hull_meV_per_atom": 34, "magnetic_order": "antiferromagnetic"}, "notes_on_the_results": {"notes": ["Within 1.5 eV of the Fermi level the density of states, per eV and atom and averaged over about 0.1 eV, is highest (2.01) at +1.15 eV. Within 1.5 eV of the Fermi level it is lowest (0.35) at +0.10 eV."]}, "run_times": {"this_property": ["Our DFT code, r²SCAN single point with density of states (8 atoms, 432 k-points, 3,174-point k-mesh for the density of states, spin-polarised): 12 s on 16 vCPUs (AMD EPYC)."]}}